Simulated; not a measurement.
{"formula": "BaCd2P2", "space_group": "P-3m1", "property": "electric field gradients and quadrupole couplings", "method": {"name": "r²SCAN+rVV10", "program": "dft", "known_error": "In our tests on 74 crystals, 83 quadrupole couplings of various elements lay typically 10% from the measured ones, and within 25% four times in five, though small ones can be far off."}, "notes": ["The gradients are for atoms at rest. Vzz is the tensor's principal value of largest size. A coupling is the size of eQVzz/h, for the isotope's tabulated quadrupole moment Q (Stone, IAEA, INDC(NDS)-0833, 2021).", "The remaining notes are on the crystal's structure and ground state.", "The gap in r²SCAN+rVV10 is typically 20 to 30% too narrow, by our tests."], "values": {"sites": {"Ba": {"Vzz_1e21_V_per_m2": -2.24, "asymmetry": 0.0, "Vzz_axis": "along c", "isotope": "137Ba", "quadrupole_coupling_size_MHz": 12.8, "highest_NQR_line_MHz": 6.39}, "Cd": {"Vzz_1e21_V_per_m2": 2.64, "asymmetry": 0.0}, "P": {"Vzz_1e21_V_per_m2": -1.01, "asymmetry": 0.0}}}, "structure": {"cell": {"a": 4.401, "c": 7.554}, "sites": [["Ba", "1a", 0, 0, 0], ["Cd", "2d", "1/3", "2/3", 0.3696], ["P", "2d", "1/3", "2/3", 0.7335]], "relaxed_in": "r²SCAN+rVV10", "starting_structure": "a calculated one from the Materials Project"}, "ground_state": {"method": "r²SCAN+rVV10", "program": "dft", "energy_above_hull_meV_per_atom": 0, "magnetic_order": "none"}, "run_times": {"this_property": ["r²SCAN+rVV10 single point with electric field gradients (5 atoms, 375 k-points): 7 s on 4 vCPUs (AMD EPYC)."]}}